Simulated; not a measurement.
{"material": "amorphous Hf₀.₉Nd₀.₁O₁.₉₅ on GaN", "family": "amorphous insulators on GaN and silicon carbide", "design": {"channel": "GaN", "host": "Hf", "guest": "Nd", "share": 0.1, "nitrogen": 0}, "what": "one periodic stack of amorphous Hf₀.₉Nd₀.₁O₁.₉₅ and GaN(0001), with two interfaces", "formula": "Ga120Hf32Nd4H18N120O79", "method": "Quenched from the melt with the learned potential PET-MAD, and partly relaxed in r²SCAN (our DFT code) with the channel's inner planes held. The barriers use this stack's line-up, HSE06 edges for the channel, and dielectric-dependent PBE0 edges for the vibrating glass. The channel is two mirrored halves, whose backs are capped with hydrogen and face each other across a gap.", "check_against_measurements": {"summary": "Barriers for holes were compared with 18 photoemission values from three groups, mostly of simple oxides on GaN. A change of insulator within one group's values was 0.63 eV off, against 1.03 eV for predicting no change, but among the metal oxides alone it was hardly better than predicting no change. Barriers for electrons failed the same check (1.6 eV off, no better than no change), and oxynitrides, the interface's own dipole and the other properties are unchecked.", "properties": {"barrier for holes": {"bar": "missed, with an error in a change of 0.63 eV, where 0.5 was allowed and predicting no change gives 1.03", "least_change_taken_as_resolved": "0.65 eV"}}, "failed": {"barrier for electrons": "an error in a change of 1.63 eV, against a bar of 0.50 and 1.60 for predicting no change"}}, "known_limit": "Against 12 measured cases on GaN and SiC, ten of this method's conduction edges were within about 0.8 eV, as often high as low. MgO's was about 3 eV too low, and that of an oxide of Al and Ti 1.5 eV too high. So a change in the barrier for electrons between insulators was no better than predicting none. Where our DFT code holds a lanthanide's 4f shell in the core, it uses pslibrary's PAW files with an added f projector. That projector was set by agreement with VASP, so a repeat in VASP isn't wholly independent.", "caveats": ["The learned potential treated Nd as La. DFT has Nd with its 4f shell in the core, so the edges leave out any 4f levels.", "By our own rule, a cell is partly crystallised if its cations' strongest Bragg peak is over half a perfect crystal's. Glassy ones have 0.15 to 0.4 of it, and some lie between.", "The hybrid's gaps of these glasses can miss those of real films by about 2 eV either way. Silica's is 9.9 eV against a measured 8.9 (Afanas'ev and Stesmans, 2000), and MgO's barriers on GaN are 2.3 eV for holes and 0.1 for electrons, against a measured 1.2 and 2.8 (Supardan and colleagues, 2019)."], "against_photoemission": "This very pair wasn't compared. In the check's HfO₂ on GaN, the barrier for holes is 0.31 eV above the median of 2 series of measurements (whose values span 1.3 eV). This design may miss by another amount.", "quench_ps": 13.8, "partly_crystallised": false, "strongest_bragg_peak_of_the_cations": 0.327, "barriers_ev": {"electrons": 1.799, "holes": 1.171}, "r2scan_gap_at_one_k_point_ev": 2.3, "largest_force_left_ev_angstrom": 0.092, "structure_from_learned_potential": {"lattice_angstrom": [[9.567, 5.524, 0.0], [-9.567, 5.524, 0.0], [0.0, 0.0, 44.714]], "sites_fractional": [["Ga", 0.9933, 0.4939, 0.6279], ["Ga", 0.1661, 0.8313, 0.6286], ["Ga", 0.9954, 0.9987, 0.6298], ["Ga", 0.1618, 0.3264, 0.6259], ["Ga", 0.3273, 0.6587, 0.6253], ["Ga", 0.3329, 0.1596, 0.6284], ["Ga", 0.495, 0.4947, 0.6252], ["Ga", 0.6645, 0.827, 0.6262], ["Ga", 0.497, 0.9888, 0.6268], ["Ga", 0.6631, 0.33, 0.6254], ["Ga", 0.8291, 0.6629, 0.6281], ["Ga", 0.8326, 0.1648, 0.6288], ["N", 0.1609, 0.6622, 0.6134], ["N", 0.3322, 0.9932, 0.6129], ["N", 0.1648, 0.159, 0.6138], ["N", 0.3281, 0.4933, 0.6121], ["N", 0.4966, 0.8237, 0.6121], ["N", 0.4955, 0.3275, 0.6125], ["N", 0.6634, 0.6608, 0.6122], ["N", 0.8301, 0.9981, 0.6136], ["N", 0.6637, 0.1608, 0.6141], ["N", 0.831, 0.4984, 0.6128], ["N", 0.998, 0.832, 0.6153], ["N", 0.9963, 0.3301, 0.613], ["Ga", 0.1655, 0.6664, 0.5696], ["Ga", 0.333, 0.999, 0.5695], ["Ga", 0.1665, 0.1649, 0.5699], ["Ga", 0.3326, 0.4991, 0.5687], ["Ga", 0.4999, 0.8323, 0.5689], ["Ga", 0.499, 0.332, 0.569], ["Ga", 0.6667, 0.666, 0.569], ["Ga", 0.8335, 0.0003, 0.5698], ["Ga", 0.6666, 0.1655, 0.5697], ["Ga", 0.8337, 0.5006, 0.5693], ["Ga", 1.0, 0.8336, 0.5705], ["Ga", 0.9993, 0.3331, 0.5694], ["N", 0.0, 0.5, 0.5551], ["N", 0.1667, 0.8333, 0.5551], ["N", 0.0, 0.0, 0.5551], ["N", 0.1667, 0.3333, 0.5551], ["N", 0.3333, 0.6667, 0.5551], ["N", 0.3333, 0.1667, 0.5551], ["N", 0.5, 0.5, 0.5551], ["N", 0.6667, 0.8333, 0.5551], ["N", 0.5, 0.0, 0.5551], ["N", 0.6667, 0.3333, 0.5551], ["N", 0.8333, 0.6667, 0.5551], ["N", 0.8333, 0.1667, 0.5551], ["Ga", 0.0, 0.5, 0.5113], ["Ga", 0.1667, 0.8333, 0.5113], ["Ga", 0.0, 0.0, 0.5113], ["Ga", 0.1667, 0.3333, 0.5113], ["Ga", 0.3333, 0.6667, 0.5113], ["Ga", 0.3333, 0.1667, 0.5113], ["Ga", 0.5, 0.5, 0.5113], ["Ga", 0.6667, 0.8333, 0.5113], ["Ga", 0.5, 0.0, 0.5113], ["Ga", 0.6667, 0.3333, 0.5113], ["Ga", 0.8333, 0.6667, 0.5113], ["Ga", 0.8333, 0.1667, 0.5113], ["N", 0.1667, 0.6667, 0.497], ["N", 0.3333, 1.0, 0.497], ["N", 0.1667, 0.1667, 0.497], ["N", 0.3333, 0.5, 0.497], ["N", 0.5, 0.8333, 0.497], ["N", 0.5, 0.3333, 0.497], ["N", 0.6667, 0.6667, 0.497], ["N", 0.8333, 1.0, 0.497], ["N", 0.6667, 0.1667, 0.497], ["N", 0.8333, 0.5, 0.497], ["N", 0.0, 0.8333, 0.497], ["N", 1.0, 0.3333, 0.497], ["Ga", 0.1667, 0.6667, 0.4532], ["Ga", 0.3333, 1.0, 0.4532], ["Ga", 0.1667, 0.1667, 0.4532], ["Ga", 0.3333, 0.5, 0.4532], ["Ga", 0.5, 0.8333, 0.4532], ["Ga", 0.5, 0.3333, 0.4532], ["Ga", 0.6667, 0.6667, 0.4532], ["Ga", 0.8333, 1.0, 0.4532], ["Ga", 0.6667, 0.1667, 0.4532], ["Ga", 0.8333, 0.5, 0.4532], ["Ga", 0.0, 0.8333, 0.4532], ["Ga", 1.0, 0.3333, 0.4532], ["N", 0.0, 0.5, 0.4389], ["N", 0.1667, 0.8333, 0.4389], ["N", 0.0, 0.0, 0.4389], ["N", 0.1667, 0.3333, 0.4389], ["N", 0.3333, 0.6667, 0.4389], ["N", 0.3333, 0.1667, 0.4389], ["N", 0.5, 0.5, 0.4389], ["N", 0.6667, 0.8333, 0.4389], ["N", 0.5, 0.0, 0.4389], ["N", 0.6667, 0.3333, 0.4389], ["N", 0.8333, 0.6667, 0.4389], ["N", 0.8333, 0.1667, 0.4389], ["Ga", 0.0, 0.5, 0.3951], ["Ga", 0.1667, 0.8333, 0.3951], ["Ga", 0.0, 0.0, 0.3951], ["Ga", 0.1667, 0.3333, 0.3951], ["Ga", 0.3333, 0.6667, 0.3951], ["Ga", 0.3333, 0.1667, 0.3951], ["Ga", 0.5, 0.5, 0.3951], ["Ga", 0.6667, 0.8333, 0.3951], ["Ga", 0.5, 0.0, 0.3951], ["Ga", 0.6667, 0.3333, 0.3951], ["Ga", 0.8333, 0.6667, 0.3951], ["Ga", 0.8333, 0.1667, 0.3951], ["N", 0.1667, 0.6667, 0.3808], ["N", 0.3333, 1.0, 0.3808], ["N", 0.1667, 0.1667, 0.3808], ["N", 0.3333, 0.5, 0.3808], ["N", 0.5, 0.8333, 0.3808], ["N", 0.5, 0.3333, 0.3808], ["N", 0.6667, 0.6667, 0.3808], ["N", 0.8333, 1.0, 0.3808], ["N", 0.6667, 0.1667, 0.3808], ["N", 0.8333, 0.5, 0.3808], ["N", 0.0, 0.8333, 0.3808], ["N", 1.0, 0.3333, 0.3808], ["H", 0.3333, 1.0, 0.358], ["H", 0.1667, 0.1667, 0.358], ["H", 0.3333, 0.5, 0.358], ["H", 0.5, 0.8333, 0.358], ["H", 0.6667, 0.6667, 0.358], ["H", 0.6667, 0.1667, 0.358], ["H", 0.8333, 0.5, 0.358], ["H", 0.0, 0.8333, 0.358], ["H", 1.0, 0.3333, 0.358], ["Ga", 0.9986, 0.5017, 0.9978], ["Ga", 0.1699, 0.8359, 0.0009], ["Ga", 0.0057, 0.0065, 0.0008], ["Ga", 0.1708, 0.34, 0.9979], ["Ga", 0.336, 0.6698, 1.0], ["Ga", 0.3342, 0.1663, 0.0016], ["Ga", 0.5029, 0.5005, 0.001], ["Ga", 0.6711, 0.8392, 0.0016], ["Ga", 0.5038, 0.0044, 0.0017], ["Ga", 0.6723, 0.3334, 0.9995], ["Ga", 0.8319, 0.6691, 0.9985], ["Ga", 0.8358, 0.1702, 0.0007], ["N", 0.1656, 0.6655, 0.0137], ["N", 0.3341, 0.0, 0.0156], ["N", 0.1701, 0.1744, 0.0144], ["N", 0.3371, 0.5035, 0.014], ["N", 0.5026, 0.8353, 0.0147], ["N", 0.5045, 0.3335, 0.014], ["N", 0.6692, 0.6702, 0.0145], ["N", 0.8381, 0.0052, 0.0149], ["N", 0.6707, 0.1688, 0.0153], ["N", 0.835, 0.5045, 0.0135], ["N", 0.0007, 0.8353, 0.0134], ["N", 0.0027, 0.3383, 0.0132], ["Ga", 0.1661, 0.6658, 0.0577], ["Ga", 0.3333, 0.9998, 0.0587], ["Ga", 0.1671, 0.1683, 0.058], ["Ga", 0.3335, 0.5002, 0.0578], ["Ga", 0.5001, 0.8332, 0.0583], ["Ga", 0.5011, 0.3333, 0.0579], ["Ga", 0.6675, 0.6671, 0.0581], ["Ga", 0.8342, 0.001, 0.0584], ["Ga", 0.6674, 0.1672, 0.0585], ["Ga", 0.8339, 0.5008, 0.0574], ["Ga", 0.9997, 0.8332, 0.0577], ["Ga", 0.001, 0.3346, 0.0573], ["N", 0.0, 0.5, 0.0724], ["N", 0.1667, 0.8333, 0.0724], ["N", 0.0, 0.0, 0.0724], ["N", 0.1667, 0.3333, 0.0724], ["N", 0.3333, 0.6667, 0.0724], ["N", 0.3333, 0.1667, 0.0724], ["N", 0.5, 0.5, 0.0724], ["N", 0.6667, 0.8333, 0.0724], ["N", 0.5, 0.0, 0.0724], ["N", 0.6667, 0.3333, 0.0724], ["N", 0.8333, 0.6667, 0.0724], ["N", 0.8333, 0.1667, 0.0724], ["Ga", 0.0, 0.5, 0.1162], ["Ga", 0.1667, 0.8333, 0.1162], ["Ga", 0.0, 0.0, 0.1162], ["Ga", 0.1667, 0.3333, 0.1162], ["Ga", 0.3333, 0.6667, 0.1162], ["Ga", 0.3333, 0.1667, 0.1162], ["Ga", 0.5, 0.5, 0.1162], ["Ga", 0.6667, 0.8333, 0.1162], ["Ga", 0.5, 0.0, 0.1162], ["Ga", 0.6667, 0.3333, 0.1162], ["Ga", 0.8333, 0.6667, 0.1162], ["Ga", 0.8333, 0.1667, 0.1162], ["N", 0.1667, 0.6667, 0.1305], ["N", 0.3333, 1.0, 0.1305], ["N", 0.1667, 0.1667, 0.1305], ["N", 0.3333, 0.5, 0.1305], ["N", 0.5, 0.8333, 0.1305], ["N", 0.5, 0.3333, 0.1305], ["N", 0.6667, 0.6667, 0.1305], ["N", 0.8333, 1.0, 0.1305], ["N", 0.6667, 0.1667, 0.1305], ["N", 0.8333, 0.5, 0.1305], ["N", 0.0, 0.8333, 0.1305], ["N", 1.0, 0.3333, 0.1305], ["Ga", 0.1667, 0.6667, 0.1743], ["Ga", 0.3333, 1.0, 0.1743], ["Ga", 0.1667, 0.1667, 0.1743], ["Ga", 0.3333, 0.5, 0.1743], ["Ga", 0.5, 0.8333, 0.1743], ["Ga", 0.5, 0.3333, 0.1743], ["Ga", 0.6667, 0.6667, 0.1743], ["Ga", 0.8333, 1.0, 0.1743], ["Ga", 0.6667, 0.1667, 0.1743], ["Ga", 0.8333, 0.5, 0.1743], ["Ga", 0.0, 0.8333, 0.1743], ["Ga", 1.0, 0.3333, 0.1743], ["N", 0.0, 0.5, 0.1886], ["N", 0.1667, 0.8333, 0.1886], ["N", 0.0, 0.0, 0.1886], ["N", 0.1667, 0.3333, 0.1886], ["N", 0.3333, 0.6667, 0.1886], ["N", 0.3333, 0.1667, 0.1886], ["N", 0.5, 0.5, 0.1886], ["N", 0.6667, 0.8333, 0.1886], ["N", 0.5, 0.0, 0.1886], ["N", 0.6667, 0.3333, 0.1886], ["N", 0.8333, 0.6667, 0.1886], ["N", 0.8333, 0.1667, 0.1886], ["Ga", 0.0, 0.5, 0.2323], ["Ga", 0.1667, 0.8333, 0.2323], ["Ga", 0.0, 0.0, 0.2323], ["Ga", 0.1667, 0.3333, 0.2323], ["Ga", 0.3333, 0.6667, 0.2323], ["Ga", 0.3333, 0.1667, 0.2323], ["Ga", 0.5, 0.5, 0.2323], ["Ga", 0.6667, 0.8333, 0.2323], ["Ga", 0.5, 0.0, 0.2323], ["Ga", 0.6667, 0.3333, 0.2323], ["Ga", 0.8333, 0.6667, 0.2323], ["Ga", 0.8333, 0.1667, 0.2323], ["N", 0.1667, 0.6667, 0.2466], ["N", 0.3333, 1.0, 0.2466], ["N", 0.1667, 0.1667, 0.2466], ["N", 0.3333, 0.5, 0.2466], ["N", 0.5, 0.8333, 0.2466], ["N", 0.5, 0.3333, 0.2466], ["N", 0.6667, 0.6667, 0.2466], ["N", 0.8333, 1.0, 0.2466], ["N", 0.6667, 0.1667, 0.2466], ["N", 0.8333, 0.5, 0.2466], ["N", 0.0, 0.8333, 0.2466], ["N", 1.0, 0.3333, 0.2466], ["H", 0.3333, 1.0, 0.2695], ["H", 0.1667, 0.1667, 0.2695], ["H", 0.3333, 0.5, 0.2695], ["H", 0.5, 0.8333, 0.2695], ["H", 0.6667, 0.6667, 0.2695], ["H", 0.6667, 0.1667, 0.2695], ["H", 0.8333, 0.5, 0.2695], ["H", 0.0, 0.8333, 0.2695], ["H", 1.0, 0.3333, 0.2695], ["Nd", 0.5108, 0.3142, 0.9281], ["Nd", 0.9825, 0.8869, 0.8668], ["O", 0.6789, 0.351, 0.6666], ["O", 0.0292, 0.2976, 0.7879], ["Hf", 0.8562, 0.0194, 0.9347], ["O", 0.4062, 0.5971, 0.7169], ["O", 0.9707, 0.9141, 0.8116], ["O", 0.852, 0.2012, 0.7285], ["Hf", 0.2307, 0.5203, 0.9272], ["Hf", 0.3125, 0.4065, 0.6971], ["Hf", 0.4504, 0.5456, 0.8715], ["O", 0.8283, 0.974, 0.7807], ["O", 0.3575, 0.3729, 0.775], ["Hf", 0.9866, 0.9166, 0.764], ["Hf", 0.3209, 0.2052, 0.7503], ["O", 0.7983, 0.6964, 0.7766], ["O", 0.65, 0.8708, 0.724], ["O", 0.1185, 0.1663, 0.8452], ["Nd", 0.5257, 0.5865, 0.7584], ["O", 0.9512, 0.788, 0.7244], ["O", 0.3444, 0.8144, 0.7153], ["O", 0.8406, 0.1699, 0.9583], ["O", 0.0843, 0.7973, 0.7716], ["O", 0.6921, 0.3199, 0.9588], ["Hf", 0.5142, 0.0682, 0.8032], ["O", 0.0265, 0.5098, 0.8354], ["O", 0.3115, 0.7216, 0.8579], ["O", 0.6998, 0.8527, 0.9601], ["O", 0.99, 0.4991, 0.6697], ["O", 0.5273, 0.507, 0.96], ["O", 0.8278, 0.672, 0.9557], ["O", 0.9244, 0.6076, 0.8906], ["Hf", 0.7521, 0.7884, 0.8155], ["O", 0.5825, 0.1453, 0.7099], ["O", 0.0248, 0.0962, 0.9041], ["O", 0.5748, 0.7567, 0.7946], ["O", 0.8518, 0.1912, 0.6705], ["O", 0.6361, 0.5553, 0.9005], ["O", 0.3331, 0.6867, 0.9587], ["Hf", 0.9092, 0.6205, 0.7511], ["O", 0.195, 0.2127, 0.7166], ["Nd", 0.3489, 0.2682, 0.8233], ["Hf", 0.9986, 0.6884, 0.9337], ["Hf", 0.1043, 0.6298, 0.8694], ["O", 0.3396, 0.864, 0.8035], ["O", 0.3041, 0.2252, 0.9042], ["O", 0.922, 0.2299, 0.8422], ["Hf", 0.4016, 0.714, 0.8188], ["O", 0.0329, 0.8658, 0.9147], ["O", 0.3117, 0.6367, 0.6675], ["O", 0.353, 0.1344, 0.6681], ["Hf", 0.7166, 0.0333, 0.7539], ["O", 0.2398, 0.4289, 0.885], ["O", 0.9236, 0.0025, 0.7274], ["Hf", 0.1554, 0.6489, 0.69], ["O", 0.408, 0.0982, 0.8404], ["O", 0.3607, 0.5205, 0.8299], ["O", 0.808, 0.1275, 0.9005], ["O", 0.7246, 0.1593, 0.7915], ["Hf", 0.725, 0.4838, 0.8664], ["O", 0.9354, 0.4714, 0.7749], ["Hf", 0.3635, 0.936, 0.8661], ["Hf", 0.1843, 0.0644, 0.9284], ["O", 0.0168, 0.032, 0.9595], ["O", 0.1831, 0.3787, 0.9575], ["O", 0.7097, 0.3374, 0.8986], ["O", 0.487, 0.9421, 0.6674], ["O", 0.9611, 0.0008, 0.6709], ["O", 0.6566, 0.8092, 0.6676], ["O", 0.7882, 0.6721, 0.8444], ["Hf", 0.3628, 0.8667, 0.9354], ["O", 0.1727, 0.8325, 0.9589], ["O", 0.3266, 0.1556, 0.9609], ["O", 0.4639, 0.3709, 0.7201], ["O", 0.1515, 0.8246, 0.8586], ["O", 0.0188, 0.4001, 0.9043], ["O", 0.3149, 0.9886, 0.9075], ["Hf", 0.8317, 0.3143, 0.9291], ["O", 0.2916, 0.0066, 0.7357], ["O", 0.4445, 0.6218, 0.9142], ["O", 0.9762, 0.5015, 0.9551], ["O", 0.6796, 0.6446, 0.7189], ["Hf", 0.043, 0.255, 0.8787], ["O", 0.4988, 0.0048, 0.9612], ["Hf", 0.6652, 0.9429, 0.874], ["O", 0.4944, 0.9093, 0.8986], ["Hf", 0.1087, 0.4628, 0.7599], ["O", 0.8173, 0.9642, 0.8429], ["O", 0.1383, 0.1082, 0.7765], ["O", 0.1553, 0.3067, 0.6668], ["Hf", 0.4943, 0.7841, 0.6936], ["O", 0.1826, 0.6783, 0.9134], ["Hf", 0.6356, 0.674, 0.9339], ["Hf", 0.6427, 0.4863, 0.6924], ["O", 0.1265, 0.4018, 0.7186], ["O", 0.7476, 0.8565, 0.9042], ["Hf", 0.0023, 0.1748, 0.7], ["O", 0.5491, 0.9665, 0.8407], ["O", 0.5728, 0.741, 0.8535], ["O", 0.7251, 0.3688, 0.8318], ["O", 0.0981, 0.6292, 0.7339], ["Hf", 0.8748, 0.348, 0.8133], ["Hf", 0.8186, 0.8292, 0.6985], ["Hf", 0.9769, 0.1171, 0.8122], ["O", 0.1851, 0.8235, 0.6705], ["Hf", 0.2764, 0.8263, 0.7595], ["O", 0.517, 0.4156, 0.8564], ["Hf", 0.7696, 0.2846, 0.6981], ["Hf", 0.3847, 0.0151, 0.695], ["O", 0.5116, 0.9668, 0.763], ["O", 0.7863, 0.4596, 0.7207], ["O", 0.4786, 0.4738, 0.6667], ["O", 0.7995, 0.6618, 0.6691], ["O", 0.2803, 0.6321, 0.7764], ["O", 0.4406, 0.182, 0.7833]]}, "structure_after_r2scan": {"lattice_angstrom": [[9.567, 5.524, 0.0], [-9.567, 5.524, 0.0], [0.0, 0.0, 44.714]], "sites_fractional": [["Ga", 0.9963, 0.4965, 0.628], ["Ga", 0.17, 0.8323, 0.6297], ["Ga", 0.9974, 0.9993, 0.6294], ["Ga", 0.1645, 0.3287, 0.6261], ["Ga", 0.3311, 0.6604, 0.6264], ["Ga", 0.3352, 0.1612, 0.6289], ["Ga", 0.4975, 0.4965, 0.6253], ["Ga", 0.6665, 0.828, 0.6266], ["Ga", 0.4992, 0.9912, 0.6268], ["Ga", 0.6646, 0.3312, 0.6257], ["Ga", 0.8312, 0.6648, 0.6285], ["Ga", 0.8346, 0.1662, 0.6283], ["N", 0.1648, 0.6638, 0.6138], ["N", 0.3341, 0.995, 0.6131], ["N", 0.1669, 0.1609, 0.6141], ["N", 0.3305, 0.4952, 0.6122], ["N", 0.499, 0.8255, 0.6124], ["N", 0.4972, 0.3286, 0.6126], ["N", 0.6659, 0.6627, 0.6122], ["N", 0.8319, 0.9988, 0.6136], ["N", 0.6659, 0.1628, 0.614], ["N", 0.8327, 0.4997, 0.6131], ["N", 0.0012, 0.8329, 0.6156], ["N", 0.9988, 0.3319, 0.6129], ["Ga", 0.1662, 0.6667, 0.5699], ["Ga", 0.3331, 0.9992, 0.5698], ["Ga", 0.1669, 0.1653, 0.57], ["Ga", 0.3329, 0.4996, 0.5689], ["Ga", 0.5, 0.8322, 0.5691], ["Ga", 0.4991, 0.3321, 0.5692], ["Ga", 0.667, 0.6664, 0.5691], ["Ga", 0.8335, 0.0002, 0.5698], ["Ga", 0.6668, 0.1659, 0.5697], ["Ga", 0.8338, 0.5008, 0.5695], ["Ga", 0.0006, 0.8336, 0.5707], ["Ga", 0.9997, 0.3335, 0.5695], ["N", 0.0, 0.5, 0.5551], ["N", 0.1667, 0.8333, 0.5551], ["N", 0.0, 0.0, 0.5551], ["N", 0.1667, 0.3333, 0.5551], ["N", 0.3333, 0.6667, 0.5551], ["N", 0.3333, 0.1667, 0.5551], ["N", 0.5, 0.5, 0.5551], ["N", 0.6667, 0.8333, 0.5551], ["N", 0.5, 0.0, 0.5551], ["N", 0.6667, 0.3333, 0.5551], ["N", 0.8333, 0.6667, 0.5551], ["N", 0.8333, 0.1667, 0.5551], ["Ga", 0.0, 0.5, 0.5113], ["Ga", 0.1667, 0.8333, 0.5113], ["Ga", 0.0, 0.0, 0.5113], ["Ga", 0.1667, 0.3333, 0.5113], ["Ga", 0.3333, 0.6667, 0.5113], ["Ga", 0.3333, 0.1667, 0.5113], ["Ga", 0.5, 0.5, 0.5113], ["Ga", 0.6667, 0.8333, 0.5113], ["Ga", 0.5, 0.0, 0.5113], ["Ga", 0.6667, 0.3333, 0.5113], ["Ga", 0.8333, 0.6667, 0.5113], ["Ga", 0.8333, 0.1667, 0.5113], ["N", 0.1667, 0.6667, 0.497], ["N", 0.3333, 1.0, 0.497], ["N", 0.1667, 0.1667, 0.497], ["N", 0.3333, 0.5, 0.497], ["N", 0.5, 0.8333, 0.497], ["N", 0.5, 0.3333, 0.497], ["N", 0.6667, 0.6667, 0.497], ["N", 0.8333, 1.0, 0.497], ["N", 0.6667, 0.1667, 0.497], ["N", 0.8333, 0.5, 0.497], ["N", 0.0, 0.8333, 0.497], ["N", 1.0, 0.3333, 0.497], ["Ga", 0.1667, 0.6667, 0.4532], ["Ga", 0.3333, 1.0, 0.4532], ["Ga", 0.1667, 0.1667, 0.4532], ["Ga", 0.3333, 0.5, 0.4532], ["Ga", 0.5, 0.8333, 0.4532], ["Ga", 0.5, 0.3333, 0.4532], ["Ga", 0.6667, 0.6667, 0.4532], ["Ga", 0.8333, 1.0, 0.4532], ["Ga", 0.6667, 0.1667, 0.4532], ["Ga", 0.8333, 0.5, 0.4532], ["Ga", 0.0, 0.8333, 0.4532], ["Ga", 1.0, 0.3333, 0.4532], ["N", 0.0, 0.5, 0.4389], ["N", 0.1667, 0.8333, 0.4389], ["N", 0.0, 0.0, 0.4389], ["N", 0.1667, 0.3333, 0.4389], ["N", 0.3333, 0.6667, 0.4389], ["N", 0.3333, 0.1667, 0.4389], ["N", 0.5, 0.5, 0.4389], ["N", 0.6667, 0.8333, 0.4389], ["N", 0.5, 0.0, 0.4389], ["N", 0.6667, 0.3333, 0.4389], ["N", 0.8333, 0.6667, 0.4389], ["N", 0.8333, 0.1667, 0.4389], ["Ga", 0.0, 0.5, 0.3951], ["Ga", 0.1667, 0.8333, 0.3951], ["Ga", 0.0, 0.0, 0.3951], ["Ga", 0.1667, 0.3333, 0.3951], ["Ga", 0.3333, 0.6667, 0.3951], ["Ga", 0.3333, 0.1667, 0.3951], ["Ga", 0.5, 0.5, 0.3951], ["Ga", 0.6667, 0.8333, 0.3951], ["Ga", 0.5, 0.0, 0.3951], ["Ga", 0.6667, 0.3333, 0.3951], ["Ga", 0.8333, 0.6667, 0.3951], ["Ga", 0.8333, 0.1667, 0.3951], ["N", 0.1667, 0.6667, 0.3808], ["N", 0.3333, 1.0, 0.3808], ["N", 0.1667, 0.1667, 0.3808], ["N", 0.3333, 0.5, 0.3808], ["N", 0.5, 0.8333, 0.3808], ["N", 0.5, 0.3333, 0.3808], ["N", 0.6667, 0.6667, 0.3808], ["N", 0.8333, 1.0, 0.3808], ["N", 0.6667, 0.1667, 0.3808], ["N", 0.8333, 0.5, 0.3808], ["N", 0.0, 0.8333, 0.3808], ["N", 1.0, 0.3333, 0.3808], ["H", 0.3333, 1.0, 0.358], ["H", 0.1667, 0.1667, 0.358], ["H", 0.3333, 0.5, 0.358], ["H", 0.5, 0.8333, 0.358], ["H", 0.6667, 0.6667, 0.358], ["H", 0.6667, 0.1667, 0.358], ["H", 0.8333, 0.5, 0.358], ["H", 0.0, 0.8333, 0.358], ["H", 1.0, 0.3333, 0.358], ["Ga", 0.9967, 0.5029, 0.9974], ["Ga", 0.1683, 0.8366, 0.0005], ["Ga", 0.0045, 0.0078, 0.0003], ["Ga", 0.1693, 0.3409, 0.9978], ["Ga", 0.3335, 0.6705, 0.9999], ["Ga", 0.3332, 0.168, 0.0011], ["Ga", 0.502, 0.5027, 0.0009], ["Ga", 0.6702, 0.8402, 0.0016], ["Ga", 0.502, 0.0042, 0.0015], ["Ga", 0.6699, 0.3338, 0.9997], ["Ga", 0.8307, 0.6699, 0.9982], ["Ga", 0.8346, 0.1712, 0.0006], ["N", 0.1638, 0.6666, 0.0137], ["N", 0.3329, 0.0015, 0.0153], ["N", 0.1692, 0.1752, 0.0143], ["N", 0.3359, 0.5047, 0.0139], ["N", 0.5011, 0.8353, 0.0147], ["N", 0.503, 0.3352, 0.014], ["N", 0.6687, 0.6715, 0.0145], ["N", 0.8373, 0.0064, 0.0148], ["N", 0.6691, 0.1691, 0.0152], ["N", 0.8334, 0.505, 0.0135], ["N", 0.9997, 0.8367, 0.0132], ["N", 0.0015, 0.3396, 0.0131], ["Ga", 0.1657, 0.666, 0.0575], ["Ga", 0.333, 1.0, 0.0584], ["Ga", 0.167, 0.1685, 0.0578], ["Ga", 0.3333, 0.5004, 0.0576], ["Ga", 0.4998, 0.8331, 0.0582], ["Ga", 0.5008, 0.3335, 0.0578], ["Ga", 0.6675, 0.6672, 0.058], ["Ga", 0.8342, 0.0012, 0.0583], ["Ga", 0.6672, 0.1671, 0.0584], ["Ga", 0.8338, 0.501, 0.0573], ["Ga", 0.9996, 0.8334, 0.0574], ["Ga", 0.0008, 0.3349, 0.0572], ["N", 0.0, 0.5, 0.0724], ["N", 0.1667, 0.8333, 0.0724], ["N", 0.0, 0.0, 0.0724], ["N", 0.1667, 0.3333, 0.0724], ["N", 0.3333, 0.6667, 0.0724], ["N", 0.3333, 0.1667, 0.0724], ["N", 0.5, 0.5, 0.0724], ["N", 0.6667, 0.8333, 0.0724], ["N", 0.5, 0.0, 0.0724], ["N", 0.6667, 0.3333, 0.0724], ["N", 0.8333, 0.6667, 0.0724], ["N", 0.8333, 0.1667, 0.0724], ["Ga", 0.0, 0.5, 0.1162], ["Ga", 0.1667, 0.8333, 0.1162], ["Ga", 0.0, 0.0, 0.1162], ["Ga", 0.1667, 0.3333, 0.1162], ["Ga", 0.3333, 0.6667, 0.1162], ["Ga", 0.3333, 0.1667, 0.1162], ["Ga", 0.5, 0.5, 0.1162], ["Ga", 0.6667, 0.8333, 0.1162], ["Ga", 0.5, 0.0, 0.1162], ["Ga", 0.6667, 0.3333, 0.1162], ["Ga", 0.8333, 0.6667, 0.1162], ["Ga", 0.8333, 0.1667, 0.1162], ["N", 0.1667, 0.6667, 0.1305], ["N", 0.3333, 1.0, 0.1305], ["N", 0.1667, 0.1667, 0.1305], ["N", 0.3333, 0.5, 0.1305], ["N", 0.5, 0.8333, 0.1305], ["N", 0.5, 0.3333, 0.1305], ["N", 0.6667, 0.6667, 0.1305], ["N", 0.8333, 1.0, 0.1305], ["N", 0.6667, 0.1667, 0.1305], ["N", 0.8333, 0.5, 0.1305], ["N", 0.0, 0.8333, 0.1305], ["N", 1.0, 0.3333, 0.1305], ["Ga", 0.1667, 0.6667, 0.1743], ["Ga", 0.3333, 1.0, 0.1743], ["Ga", 0.1667, 0.1667, 0.1743], ["Ga", 0.3333, 0.5, 0.1743], ["Ga", 0.5, 0.8333, 0.1743], ["Ga", 0.5, 0.3333, 0.1743], ["Ga", 0.6667, 0.6667, 0.1743], ["Ga", 0.8333, 1.0, 0.1743], ["Ga", 0.6667, 0.1667, 0.1743], ["Ga", 0.8333, 0.5, 0.1743], ["Ga", 0.0, 0.8333, 0.1743], ["Ga", 1.0, 0.3333, 0.1743], ["N", 0.0, 0.5, 0.1886], ["N", 0.1667, 0.8333, 0.1886], ["N", 0.0, 0.0, 0.1886], ["N", 0.1667, 0.3333, 0.1886], ["N", 0.3333, 0.6667, 0.1886], ["N", 0.3333, 0.1667, 0.1886], ["N", 0.5, 0.5, 0.1886], ["N", 0.6667, 0.8333, 0.1886], ["N", 0.5, 0.0, 0.1886], ["N", 0.6667, 0.3333, 0.1886], ["N", 0.8333, 0.6667, 0.1886], ["N", 0.8333, 0.1667, 0.1886], ["Ga", 0.0, 0.5, 0.2323], ["Ga", 0.1667, 0.8333, 0.2323], ["Ga", 0.0, 0.0, 0.2323], ["Ga", 0.1667, 0.3333, 0.2323], ["Ga", 0.3333, 0.6667, 0.2323], ["Ga", 0.3333, 0.1667, 0.2323], ["Ga", 0.5, 0.5, 0.2323], ["Ga", 0.6667, 0.8333, 0.2323], ["Ga", 0.5, 0.0, 0.2323], ["Ga", 0.6667, 0.3333, 0.2323], ["Ga", 0.8333, 0.6667, 0.2323], ["Ga", 0.8333, 0.1667, 0.2323], ["N", 0.1667, 0.6667, 0.2466], ["N", 0.3333, 1.0, 0.2466], ["N", 0.1667, 0.1667, 0.2466], ["N", 0.3333, 0.5, 0.2466], ["N", 0.5, 0.8333, 0.2466], ["N", 0.5, 0.3333, 0.2466], ["N", 0.6667, 0.6667, 0.2466], ["N", 0.8333, 1.0, 0.2466], ["N", 0.6667, 0.1667, 0.2466], ["N", 0.8333, 0.5, 0.2466], ["N", 0.0, 0.8333, 0.2466], ["N", 1.0, 0.3333, 0.2466], ["H", 0.3333, 1.0, 0.2695], ["H", 0.1667, 0.1667, 0.2695], ["H", 0.3333, 0.5, 0.2695], ["H", 0.5, 0.8333, 0.2695], ["H", 0.6667, 0.6667, 0.2695], ["H", 0.6667, 0.1667, 0.2695], ["H", 0.8333, 0.5, 0.2695], ["H", 0.0, 0.8333, 0.2695], ["H", 1.0, 0.3333, 0.2695], ["Nd", 0.5112, 0.3295, 0.9289], ["Nd", 0.9771, 0.9047, 0.8666], ["O", 0.6759, 0.349, 0.667], ["O", 0.0293, 0.3163, 0.7873], ["Hf", 0.8536, 0.0229, 0.9343], ["O", 0.4394, 0.6198, 0.7171], ["O", 0.9667, 0.9308, 0.8113], ["O", 0.8808, 0.2306, 0.728], ["Hf", 0.2173, 0.52, 0.9274], ["Hf", 0.3221, 0.4323, 0.6969], ["Hf", 0.442, 0.5524, 0.8709], ["O", 0.8257, 0.9933, 0.7797], ["O", 0.3787, 0.3905, 0.7766], ["Hf", 0.995, 0.9348, 0.7652], ["Hf", 0.3291, 0.224, 0.7506], ["O", 0.7946, 0.7088, 0.7777], ["O", 0.6683, 0.8875, 0.7236], ["O", 0.1151, 0.1758, 0.8444], ["Nd", 0.5425, 0.5987, 0.7585], ["O", 0.9657, 0.8105, 0.7245], ["O", 0.3479, 0.8194, 0.7165], ["O", 0.8368, 0.1717, 0.9585], ["O", 0.0839, 0.8123, 0.7725], ["O", 0.6829, 0.3182, 0.959], ["Hf", 0.5177, 0.0821, 0.8033], ["O", 0.034, 0.5277, 0.8346], ["O", 0.3104, 0.7422, 0.8564], ["O", 0.6975, 0.8562, 0.9601], ["O", 0.9944, 0.5044, 0.6696], ["O", 0.5259, 0.514, 0.9599], ["O", 0.8272, 0.6756, 0.9557], ["O", 0.9206, 0.6159, 0.8897], ["Hf", 0.7484, 0.8006, 0.8156], ["O", 0.599, 0.1356, 0.7122], ["O", 0.0214, 0.1023, 0.9032], ["O", 0.565, 0.7539, 0.7949], ["O", 0.8553, 0.1934, 0.6698], ["O", 0.6222, 0.5546, 0.9007], ["O", 0.3228, 0.6859, 0.9587], ["Hf", 0.8969, 0.6334, 0.7487], ["O", 0.1974, 0.2487, 0.7196], ["Nd", 0.3443, 0.2748, 0.8229], ["Hf", 0.9945, 0.6957, 0.9328], ["Hf", 0.1043, 0.6554, 0.8675], ["O", 0.3418, 0.8787, 0.8034], ["O", 0.3069, 0.2345, 0.9034], ["O", 0.9209, 0.246, 0.8418], ["Hf", 0.388, 0.7123, 0.8175], ["O", 0.0326, 0.8737, 0.9139], ["O", 0.3255, 0.6406, 0.6686], ["O", 0.3564, 0.1384, 0.6688], ["Hf", 0.717, 0.0571, 0.7525], ["O", 0.2333, 0.4343, 0.8855], ["O", 0.9363, 0.0167, 0.727], ["Hf", 0.16, 0.643, 0.692], ["O", 0.4088, 0.1158, 0.8401], ["O", 0.3419, 0.5231, 0.8307], ["O", 0.7978, 0.1291, 0.901], ["O", 0.7282, 0.1802, 0.7902], ["Hf", 0.7214, 0.4973, 0.8667], ["O", 0.929, 0.4906, 0.7748], ["Hf", 0.3646, 0.9547, 0.8659], ["Hf", 0.1862, 0.0738, 0.9275], ["O", 0.0145, 0.0358, 0.9591], ["O", 0.1819, 0.3804, 0.9575], ["O", 0.7026, 0.3487, 0.8992], ["O", 0.4944, 0.9518, 0.6673], ["O", 0.9669, 0.0051, 0.6707], ["O", 0.6617, 0.8134, 0.668], ["O", 0.7891, 0.6927, 0.8461], ["Hf", 0.3572, 0.8665, 0.9347], ["O", 0.1684, 0.8339, 0.9586], ["O", 0.3274, 0.1641, 0.9604], ["O", 0.4692, 0.3836, 0.7201], ["O", 0.1508, 0.8492, 0.8578], ["O", 0.0103, 0.3941, 0.9065], ["O", 0.3139, 0.9962, 0.908], ["Hf", 0.8214, 0.3134, 0.929], ["O", 0.2987, 0.0229, 0.7353], ["O", 0.4371, 0.6299, 0.914], ["O", 0.9739, 0.5049, 0.9549], ["O", 0.7089, 0.6467, 0.7222], ["Hf", 0.0403, 0.2635, 0.8782], ["O", 0.4936, 0.9977, 0.9613], ["Hf", 0.6585, 0.9498, 0.8739], ["O", 0.4892, 0.9149, 0.8984], ["Hf", 0.097, 0.4775, 0.7585], ["O", 0.8135, 0.9763, 0.843], ["O", 0.1467, 0.1261, 0.7769], ["O", 0.1624, 0.3171, 0.667], ["Hf", 0.5069, 0.8016, 0.6946], ["O", 0.176, 0.681, 0.9118], ["Hf", 0.6245, 0.6806, 0.933], ["Hf", 0.6482, 0.4912, 0.6923], ["O", 0.1592, 0.4665, 0.716], ["O", 0.7456, 0.8603, 0.9038], ["Hf", 0.0087, 0.1787, 0.6985], ["O", 0.5568, 0.9953, 0.842], ["O", 0.5627, 0.7487, 0.8532], ["O", 0.7287, 0.386, 0.8325], ["O", 0.0897, 0.647, 0.7337], ["Hf", 0.8773, 0.369, 0.8131], ["Hf", 0.8259, 0.8397, 0.6996], ["Hf", 0.971, 0.1332, 0.8117], ["O", 0.1983, 0.8271, 0.671], ["Hf", 0.2723, 0.8379, 0.7602], ["O", 0.5175, 0.4354, 0.853], ["Hf", 0.7763, 0.2885, 0.6976], ["Hf", 0.3847, 0.0153, 0.6952], ["O", 0.5163, 0.9759, 0.7638], ["O", 0.789, 0.4593, 0.7199], ["O", 0.4859, 0.4815, 0.6665], ["O", 0.8025, 0.6665, 0.6694], ["O", 0.2656, 0.6408, 0.7765], ["O", 0.4413, 0.1921, 0.7833]]}, "definitions": "The barrier for holes is the channel's valence edge less the insulator's, and that for electrons is the insulator's conduction edge less the channel's. By our own rule, the glass's valence edge passes over one filled level for every 20 anions, which in oxides usually puts it 0.2 to 0.7 eV under the highest, and with nitrogen can put it further. Its conduction edge passes over up to as many empty levels that are spread over fewer than ten atoms.", "run_times": ["r²SCAN and HSE06 on the channel's crystal in our DFT code (4 atoms): 11 s on 16 vCPUs (Intel Xeon).", "melt, quench and vibrations of the glass with PET-MAD, 6 runs (106 atoms): 1,720 to 1,969 s each on 4 vCPUs (AMD EPYC).", "r²SCAN relaxation of the glass in our DFT code, 6 runs (106 atoms): 198 to 349 s each on 16 vCPUs (AMD EPYC, Intel Xeon).", "levels of the glass in our DFT code, once with HSE06 and twice with dielectric-dependent PBE0, 6 runs (106 atoms): 651 to 879 s each on 16 vCPUs (AMD EPYC, Intel Xeon).", "melt and quench of the insulator on the channel with PET-MAD, 10 runs (283 atoms): 747 to 3,498 s each on 16 vCPUs (AMD EPYC, Intel Xeon).", "r²SCAN relaxation of the stack in our DFT code, 10 runs (373 atoms): 627 to 1,147 s each on 16 vCPUs (Intel Xeon)."]}